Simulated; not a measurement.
{"formula": "Na2BaCuF8", "space_group": "P-1", "property": "orbital make-up of the electronic states", "method": {"name": "r²SCAN, with Löwdin's projections of the states", "program": "our DFT code", "known_error": "In our tests on 61 crystals, our DFT code and VASP agreed within 0.05 eV on a centre and 1 point on a share nine times in ten, but another choice of orbitals often changes a share by 10 to 60% of itself, and typically moves a centre by 0.1 eV, or by 0.3 for an early metal's d and 0.7 for a metal's p."}, "notes": ["Our DFT code projects the states on free atoms' orbitals, made orthogonal by Löwdin's method, and our own script averages over energy, so counts and shares are approximate.", "A shell's centre is the mean energy of the middle 80% of its filled states, over all its element's atoms, and its marks are the means around their 10% and 90% points. Its count includes its share of the bonds, so a formally empty shell has one too.", "What a shell has below the lowest energy that is counted, as in the 2s bands of N, O and F, is left out, so its count can be short.", "Energies are from the valence-band top, and states are counted down to −12 eV, or −17 for Ba 5p. A shell may have gaps between its marks, so its centre is a mean and needn't be a level. Weight in a distant band can pull a mark far out, and the centre too.", "The shares of the highest filled and the lowest empty state are means over any states that are degenerate with them. Those within 0.3 eV can differ, since a flatter band nearby can outweigh that state.", "The rest of the states lies in shells that aren't named, such as most elements' outer s, or in no orbital, as between the atoms. Most metals' empty p shells aren't projected on, so their neighbours' counts and shares take in part of that weight.", "The empty d shell of Ba is projected on for the shares, and not for the counts.", "The d shell of Ba is wide enough to take in part of the neighbours' states, so its weight in the filled states can be too high.", "These states are calculated without spin–orbit coupling, which would split Ba 5p.", "The remaining notes are on the crystal's structure and ground state.", "r²SCAN can choose the wrong magnetic order, or give one to a crystal that really has none."], "caution": "The crystal's structure or ground state is in some doubt; see the notes after the results.", "values": {"filled_shells": {"Ba 5p": {"electrons_per_atom": 5.9, "centre_eV": -9.04, "lower_mark_eV": -9.1, "upper_mark_eV": -8.0}, "Cu 3d": {"electrons_per_atom": 8.7, "centre_eV": -3.19, "lower_mark_eV": -5.2, "upper_mark_eV": -0.7}, "F 2p": {"electrons_per_atom": 5.6, "centre_eV": -1.94, "lower_mark_eV": -3.9, "upper_mark_eV": -0.8}}, "shares_within_0.3_eV_of_the_valence_band_top_percent": {"F 2p": 71, "Cu 3d": 27, "the rest": 2}, "shares_within_0.3_eV_of_the_conduction_band_bottom_percent": {"F 2p": 97, "Ba 5d": 1, "the rest": 2}, "shares_of_the_highest_filled_state_percent": {"F 2p": 71, "Cu 3d": 27, "the rest": 2}, "shares_of_the_lowest_empty_state_percent": {"F 2p": 96, "Ba 5d": 1, "the rest": 2}}, "structure": {"cell": {"a": 4.562, "b": 5.36, "c": 6.716, "alpha": 88.35, "beta": 72.64, "gamma": 83}, "sites": [["Na", "2i", 0.324, 0.5326, 0.3289], ["Ba", "1a", 0, 0, 0], ["Cu", "1f", 0.5, 0, 0.5], ["F", "2i", 0.1731, 0.2535, 0.6151], ["F", "2i", 0.2838, 0.492, 0.0041], ["F", "2i", 0.2617, 0.7471, 0.6303], ["F", "2i", 0.3964, 0.9765, 0.245]], "relaxed_in": "r²SCAN", "starting_structure": "a calculated one from the Alexandria database"}, "ground_state": {"method": "r²SCAN", "program": "our DFT code", "energy_above_hull_meV_per_atom": 17, "magnetic_order": "antiferromagnetic"}, "notes_on_the_results": {"notes": ["The highest energy at which Ba 5p holds most of the states is −8.88 eV, and the next band begins 3.45 eV above that.", "The remaining notes are on the crystal's structure and ground state.", "A non-collinear magnetic order, of which none was calculated, is likely to be lower.", "Without a U, the gap in r²SCAN of a compound with moments on an open d shell can be several times too narrow."]}, "run_times": {"this_property": ["Our DFT code, r²SCAN single point with density of states, 2 runs (24 atoms, 4×4×4 k-mesh, 648-point k-mesh for the density of states, spin-polarised): 77 s to 2.6 min each on 16 vCPUs (Intel Xeon).", "Of these, the runs added for the analysis of the shells (methods run: r²SCAN) used 21 vCPU-minutes.", "Of these, the runs added for the analysis of the band edges (methods run: r²SCAN) used 42 vCPU-minutes.", "A calculation may also rest on runs that weren't added for it."]}}